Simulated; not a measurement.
{"formula": "CuMnO2", "space_group": "C2/m", "property": "the elastic constants, and the bulk, shear and Young's moduli", "method": {"name": "small strains, starting from the crystal as relaxed in r²SCAN", "program": "our DFT code", "run_in": "r²SCAN", "as_run": ["Our DFT code strained the relaxed crystal, in r²SCAN."], "by_quantity": ["bulk modulus: r²SCAN, Hill's mean"], "in_general": "The cell is strained slightly along each independent direction, its atoms are relaxed, and the elastic constants are read from the stresses, in the ground state's own method and magnetic order. The moduli are Hill's means for a dense polycrystal at 0 K. They say how a perfect crystal gives at first, and nothing of when it yields or breaks. Our DFT code, VASP or ABINIT gives the forces and stresses, and our own scripts fit the constants to them. Outside our DFT code they also relax the atoms, and they correct VASP's stress for its cutoff."}, "notes": ["Our DFT code strained the relaxed crystal, in r²SCAN."], "caution": "Some of these results are doubtful; see the notes after them.", "structure": {"cell": {"a": 5.595, "b": 2.872, "c": 5.871, "beta": 103.87}, "sites": [["Cu", "2a", 0, 0, 0], ["Mn", "2d", 0, 0.5, 0.5], ["O", "4i", 0.0925, 0, 0.32]], "relaxed_in": "r²SCAN", "starting_structure": "a calculated one from the Materials Project"}, "values": {"bulk_modulus_in_GPa": 129, "shear_modulus_in_GPa": 45, "Young's_modulus_in_GPa": 121}, "notes_on_the_results": {"notes": ["Elastic constants in GPa (atoms relaxed under strains of about 1%, x along a and y in the plane of a and b, averaged over magnetic domains): C₁₁ = 129, C₁₂ = 59.8, C₁₃ = 91.0, C₂₂ = 267, C₂₃ = 115, C₃₃ = 398, C₄₄ = 30.0, C₅₅ = 19.1, C₆₆ = 43.9, C₁₅ = 0.5, C₂₅ = −0.4, C₃₅ = 2.4, C₄₆ = −3.1.", "A polycrystal, by Hill's mean: bulk modulus 129 GPa, shear modulus 45.1 GPa, Young's modulus 121 GPa, Poisson's ratio 0.34. The crystal is so anisotropic that the mean is only a rough guide, since Reuss's and Voigt's bounds put the shear modulus between 36.3 and 53.8 GPa."]}, "run_times": {"this_calculation": ["Our DFT code, r²SCAN relaxation in a fixed cell for the elastic constants, 13 runs (8 atoms, 637 k-points, spin-polarised): from 14 s (1 step) to 75 s (3 steps) on 16 vCPUs, summing to 8.4 min."]}}